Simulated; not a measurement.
{"formula": "Li2MnSn3O8", "space_group": "R-3m", "property": "electric field gradients and quadrupole couplings", "method": {"name": "r²SCAN+U (U = 1.7 eV on Mn)", "program": "dft", "known_error": "In our tests on 74 crystals, none a known magnet or with a U, 83 quadrupole couplings lay typically 10% from the measured ones, but small ones can be far off, and in four salts with nearly degenerate d orbitals Fe's Mössbauer splittings were mostly 1.6 to 3 times too large."}, "notes": ["The gradients are for atoms at rest. Vzz is the tensor's principal value of largest size. A coupling is the size of eQVzz/h, for the isotope's tabulated quadrupole moment Q (Stone, IAEA, INDC(NDS)-0833, 2021). A site's number counts its element's sites in the structure's order.", "Spin–orbit coupling is left out, which can move the gradients at and beside Sn. In our tests it moved some heavy elements' by next to nothing, and Bi's in Bi₂Se₃ by over half.", "The gradients are those of the magnetic state, whose order, uneven filling of the orbitals or slight distortion can give a site a gradient or an asymmetry that the structure's symmetry forbids. Where it makes a site's atoms differ, the largest is given. An NQR line leaves out the hyperfine field of that order, which would split it.", "The remaining notes are on the crystal's structure and ground state.", "In our tests on oxides of divalent Mn or Ni, the gap in r²SCAN with a U was mostly too narrow, by up to 1.8 eV.", "r²SCAN+U can choose the wrong magnetic order, or give one to a crystal that really has none."], "structure": {"cell": {"a": 6.242, "c": 15.41}, "sites": [["Li", "6c", 0, 0, 0.3853], ["Mn", "3a", 0, 0, 0], ["Sn", "9d", 0.5, 0, 0.5], ["O", "6c", 0, 0, 0.24], ["O", "18h", 0.1533, 0.8467, 0.0935]], "relaxed_in": "r²SCAN+U (U = 1.7 eV on Mn)", "starting_structure": "a calculated one, made by putting other elements into a structure from the Materials Project or the Crystallography Open Database and relaxing it with the learned potential PET-OMat"}, "values": {"sites": {"Li": {"Vzz_1e21_V_per_m2": 0.073, "asymmetry": 0.0, "isotope": "7Li", "quadrupole_coupling_size_MHz": 0.07, "highest_NQR_line_MHz": 0.035}, "Mn": {"Vzz_1e21_V_per_m2": -2.96, "asymmetry": 0.0, "Vzz_axis": "along c", "isotope": "55Mn", "quadrupole_coupling_size_MHz": 23.6, "highest_NQR_line_MHz": 7.09}, "Sn": {"Vzz_1e21_V_per_m2": 10.5, "asymmetry": 0.35}, "O1": {"Vzz_1e21_V_per_m2": -3.34, "asymmetry": 0.0, "isotope": "17O", "quadrupole_coupling_size_MHz": 2.07, "highest_NQR_line_MHz": 0.62}, "O2": {"Vzz_1e21_V_per_m2": -5.62, "asymmetry": 0.79, "isotope": "17O", "quadrupole_coupling_size_MHz": 3.48, "highest_NQR_line_MHz": 0.952}}}, "ground_state": {"method": "r²SCAN+U", "program": "dft", "energy_above_hull_meV_per_atom": 28, "magnetic_order": "antiferromagnetic"}, "notes_on_the_results": {"notes": ["By Löwdin's projections, Mn's d orbitals hold 5.24 electrons, and dxy + dx²−y² − (dxz + dyz)/2 − dz² is −0.03, with z along the axis of Vzz. These counts move charge from anions to cations, so they compare only between sites with like neighbours, and to about 0.03 electron. A positive imbalance makes Vzz more positive, but uneven p orbitals, which aren't counted, often outweigh it."]}, "run_times": {"this_property": ["r²SCAN+U single point with electric field gradients (28 atoms, 108 k-points, spin-polarised): 15 s on 16 vCPUs (Intel Xeon).", "r²SCAN+U single point (28 atoms, 108 k-points, spin-polarised): 32 s on 16 vCPUs (Intel Xeon).", "Together these used 13 vCPU-minutes."]}}